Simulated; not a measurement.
{"formula": "FePt2Zn", "space_group": "I4/mmm", "property": "electric field gradients and quadrupole couplings", "method": {"name": "r²SCAN", "program": "dft", "known_error": "These runs use the DFT code's usual PAW data, as the ground state did."}, "notes": ["The gradients are for atoms at rest. Vzz is the tensor's principal value of largest size. A coupling is the size of eQVzz/h, for the isotope's tabulated quadrupole moment Q (Stone, IAEA, INDC(NDS)-0833, 2021).", "Spin–orbit coupling is left out, which can move the gradients at and beside Pt. In our tests it moved some heavy elements' by next to nothing, and Bi's in Bi₂Se₃ by over half.", "We haven't compared a gradient at Pt with measurement, so the known error doesn't cover it.", "The gradients are those of the magnetic state, whose order, uneven filling of the orbitals or slight distortion can give a site a gradient or an asymmetry that the structure's symmetry forbids. Where it makes a site's atoms differ, the largest is given. An NQR line leaves out the hyperfine field of that order, which would split it.", "The remaining notes are on the crystal's structure and ground state.", "r²SCAN can give a metal moments that are too large, or that the real one lacks, and can choose the wrong order."], "caution": "Some of these results are doubtful; see the notes after them.", "structure": {"cell": {"a": 3.971, "c": 7.155}, "sites": [["Fe", "2a", 0, 0, 0], ["Pt", "4d", 0, 0.5, 0.25], ["Zn", "2b", 0, 0, 0.5]], "relaxed_in": "r²SCAN", "starting_structure": "a calculated one from the Alexandria database"}, "values": {"sites": {"Fe": {"Vzz_1e21_V_per_m2": -0.1, "asymmetry": 0.0}, "Pt": {"Vzz_1e21_V_per_m2": 10.0, "asymmetry": 0.0, "Vzz_axis": "along c"}, "Zn": {"Vzz_1e21_V_per_m2": -1.4, "asymmetry": 0.0, "isotope": "67Zn", "quadrupole_coupling_size_MHz": 4.14, "highest_NQR_line_MHz": 1.24}}}, "ground_state": {"method": "r²SCAN", "program": "dft", "energy_above_hull_meV_per_atom": 0, "magnetic_order": "ferromagnetic"}, "notes_on_the_results": {"notes": ["By Löwdin's projections in the DFT code, Pt's d orbitals hold 9.17 electrons, and dxy + dx²−y² − (dxz + dyz)/2 − dz² is −0.08, with z along the axis of Vzz. These counts move charge from anions to cations, so they compare only between sites with like neighbours, and to about 0.03 electron. A positive imbalance makes Vzz more positive, but uneven p orbitals, which aren't counted, often outweigh it.", "The gradient at Pt is what is left of large parts that cancel.", "At Fe and Zn, a coarser mesh of k-points may change the gradient by up to a quarter, or by 0.04 × 10²¹ V/m² where it is small.", "The remaining notes are on the crystal's structure and ground state.", "Spin–orbit coupling takes the ground state's density of states at the Fermi level from 0.21 to 0.25 per eV per atom."]}, "run_times": {"this_property": ["r²SCAN single point with electric field gradients (4 atoms, 18,000 k-points, spin-polarised): 79 s on 16 vCPUs (Intel Xeon).", "r²SCAN single point with electric field gradients on a coarser k-mesh as a check (4 atoms, 7,776 k-points, spin-polarised): 54 s on 4 vCPUs (Intel Xeon).", "r²SCAN single point (4 atoms, 3,888 k-points, spin-polarised): 1.7 min on 4 vCPUs (Intel Xeon).", "Together these used 31 vCPU-minutes."]}}